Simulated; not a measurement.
{"formula": "Pb2GeSbS5", "space_group": "Cmc2_1", "property": "relaxed structure and formation energy", "method": {"name": "r²SCAN+rVV10", "program": "dft"}, "notes": ["A learned potential took the relaxation's first steps, and DFT finished it. No distortion of lower symmetry was looked for, except any that an order of spins or orbitals brings, so the crystal may be unstable against one.", "The values with spin–orbit coupling rest on a further run, with no atom moved. All the others leave it out. In our tests on four compounds of Pb, formation energies lay 0.12 eV per atom below measured enthalpies on average without the coupling, and 0.03 below with it.", "The hull is built from a list of measured and predicted phases of these elements, in the same method. Most of those were relaxed by a learned potential and then loosely by DFT, which in a few left the potential's cell as it was.", "Without spin–orbit coupling, which lowers free atoms of Tl, Pb, Bi and Po, the cohesive energy is too high.", "The states at the Fermi level are averaged over about 0.1 eV.", "A label such as Pb1 counts that element's sites, in the structure's order.", "Our list of phases has no other structure of this formula, so none was compared."], "structure": {"cell": {"a": 4.21, "b": 17.281, "c": 11.866}, "sites": [["Pb", "4a", 0, 0.1165, 0], ["Pb", "4a", 0, 0.1216, 0.3548], ["Ge", "4a", 0, 0.455, 0.0899], ["Sb", "4a", 0, 0.2043, 0.704], ["S", "4a", 0, 0.0175, 0.665], ["S", "4a", 0, 0.2868, 0.3435], ["S", "4a", 0, 0.3279, 0.0323], ["S", "4a", 0, 0.3457, 0.6793], ["S", "4a", 0, 0.4862, 0.4204]], "relaxed_in": "r²SCAN+rVV10", "before_relaxation": {"source": "a calculated one from the Alexandria database", "space_group": "Cmc2_1", "cell": {"a": 4.226, "b": 17.605, "c": 12.177}, "sites": [["Pb", "4a", 0, 0.1134, 0], ["Pb", "4a", 0, 0.1273, 0.3517], ["Ge", "4a", 0, 0.4538, 0.0861], ["Sb", "4a", 0, 0.2037, 0.6995], ["S", "4a", 0, 0.0188, 0.6626], ["S", "4a", 0, 0.2897, 0.3374], ["S", "4a", 0, 0.328, 0.0295], ["S", "4a", 0, 0.3447, 0.6781], ["S", "4a", 0, 0.4865, 0.4209]]}}, "values": {"formation_energy_eV_per_atom": -0.459, "energy_above_hull_meV_per_atom": 58, "cohesive_energy_eV_per_atom": 3.62, "band_gap_eV": 0.0, "states_at_fermi_level_per_eV_per_atom": 0.11, "unenhanced_sommerfeld_coefficient_mJ_per_K2_per_mol_of_atoms": 0.26, "density_g_per_cm3": 5.92, "volume_Å3_per_atom": 23.98, "magnetic_order": "none", "formation_energy_with_spin_orbit_eV_per_atom": -0.403, "band_gap_with_spin_orbit_eV": 0.0, "states_at_fermi_level_with_spin_orbit_per_eV_per_atom": 0.12, "dimensions_of_bonding": 3, "is_polar": true, "nearest_neighbours_Å": {"Ge–S": 2.25, "Sb–S": 2.46, "Pb–S": 2.86}, "neighbours": {"Pb1": "7 S at 2.91 to 3.27 Å [1 more S at 3.67 Å]", "Pb2": "8 S at 2.86 to 3.29 Å", "Ge": "4 S (1 at 2.25, 1 at 2.30 and 2 at 2.34 Å) [GeS₄, with angles of 100, 104, 108 and 129°]", "Sb": "6 S at 2.46 to 3.26 Å", "S1": "2 Ge at 2.34 Å (129° apart), 2 Pb at 3.03 and 3.29 Å and 1 Sb at 3.26 Å", "S2": "2 Sb at 2.68 Å and 3 Pb (1 at 2.86 and 2 at 3.27 Å)", "S3": "1 Ge at 2.30 Å, 2 Sb at 2.98 Å and 2 Pb at 3.10 Å", "S4": "1 Sb at 2.46 Å and 4 Pb (2 at 3.01 and 2 at 3.06 Å)", "S5": "1 Ge at 2.25 Å and 4 Pb (2 at 2.91 and 2 at 3.24 Å)"}, "shortest_distances_of_other_pairs_Å": {"Pb–Ge": 3.65, "Ge–Sb": 3.72, "Pb–Sb": 3.83}, "lowest_mixture_of_other_formulas": [{"formula": "PbGeS3", "space_group": "P2_1/c", "share_of_atoms": 0.463, "formation_energy_eV_per_atom": -0.545, "structure_is_from": "the Materials Project"}, {"formula": "Pb5Sb4S11", "space_group": "P2_1/c", "share_of_atoms": 0.37, "formation_energy_eV_per_atom": -0.51, "structure_is_from": "the Materials Project"}, {"formula": "Pb2GeS4", "space_group": "P2_1/c", "share_of_atoms": 0.13, "formation_energy_eV_per_atom": -0.586, "structure_is_from": "the Materials Project"}, {"formula": "Sb", "share_of_atoms": 0.037}], "energy_above_that_mixture_meV_per_atom": 58}, "notes_on_the_results": {"notes": ["Through its 7 S, Pb1 shares faces with 3 Pb, edges with 1 Pb, 2 Ge and 1 Sb, and corners with 6 Pb and 5 Sb. Through its 8 S, Pb2 shares faces with 3 Pb, edges with 1 Pb, 2 Ge and 3 Sb, and corners with 6 Pb, 2 Ge and 3 Sb. Through its 4 S, Ge shares edges with 4 Pb and 2 Sb, and corners with 2 Pb and 2 Ge (Ge–S–Ge 129°). Through its 6 S, Sb shares edges with 4 Pb, 2 Ge and 2 Sb, and corners with 8 Pb.", "The formation energy is relative to fcc Pb, diamond Ge, rhombohedral Sb and orthorhombic S₈.", "No moments survive from a start with parallel spins."], "on_the_method": {"known_error": "On compounds with a large volume per atom in our tests, it missed measured formation enthalpies by 0.06 eV per atom and volumes by 1.7% on average. Its competing phases and elements may have used any of our builds. Put on one zero, their energies agreed within 0.13 meV per atom in nine of ten, but about one magnetic run in fifty ended in another state."}}, "run_times": {"relaxation_and_ground_state": ["The learned potential PET-MAD, first guess at the structure, which DFT may not use (18 atoms): 14 s on 4 vCPUs (Intel Xeon).", "r²SCAN+rVV10 single point (18 atoms, 24 k-points, spin-polarised): 47 s on 4 vCPUs (Intel Xeon).", "r²SCAN+rVV10 single point, 2 runs (18 atoms, 80 k-points, light settings): 10 s and 14 s (spin-polarised) on 16 vCPUs (Intel Xeon).", "r²SCAN+rVV10 relaxation, 2 runs (18 atoms): 46 s (120 k-points, 10 steps) and 96 s (240 k-points, 7 steps) on 16 vCPUs (Intel Xeon).", "r²SCAN+rVV10 single point with band energies (18 atoms, 120 k-points, bands at 118 k-points): 39 s on 16 vCPUs (Intel Xeon).", "r²SCAN+rVV10 single point with density of states (18 atoms, 81 k-points, 648-point k-mesh for the density of states): 38 s on 16 vCPUs (Intel Xeon).", "r²SCAN+rVV10+SOC single point with density of states (18 atoms, 81 k-points, 648-point k-mesh for the density of states): 97 s on 16 vCPUs (Intel Xeon).", "Together these used 95 vCPU-minutes."]}}